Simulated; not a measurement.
{"formula": "WO2(TeO3)", "space_group": "Cc", "property": "electronic permittivity and Born charges", "method": {"name": "HSE06 perturbation theory, with the ions held, on the structure from r²SCAN", "program": "dft", "known_error": "In our tests of HSE06 on 19 crystals without moments, the electronic permittivity was typically 2% from the measured one, and at worst 35% too low."}, "notes": ["The indices and the reflectance, at normal incidence, hold well below the gap and above the vibrations, and the polarisability is by Clausius and Mossotti's relation. A single permittivity is a mean over directions, and the single index and the reflectance follow from the mean electronic permittivity. The principal indices are listed lowest first, and the birefringence is their spread.", "Tensors have x along a and y in the plane of a and b, and a Born tensor is that of the atom at its site's listed position, with a row for each direction of the field. An element's sites are numbered in the structure's order.", "The structure's stability wasn't tested in HSE06.", "The values leave out spin–orbit coupling.", "The remaining notes are on the crystal's structure and ground state.", "The gap in r²SCAN is typically 20 to 30% too narrow, by our tests."], "structure": {"cell": {"a": 8.432, "b": 6.628, "c": 7.568, "beta": 110.94}, "sites": [["W", "4a", 0, 0.0067, 0], ["Te", "4a", 0.0165, 0.4672, 0.7432], ["O", "4a", 0.0249, 0.2836, 0.5506], ["O", "4a", 0.2176, 0.0424, 0.0532], ["O", "4a", 0.2494, 0.446, 0.8841], ["O", "4a", 0.4468, 0.2216, 0.3912], ["O", "4a", 0.4859, 0.4298, 0.7228]], "relaxed_in": "r²SCAN", "starting_structure": "a calculated one from the Alexandria database"}, "values": {"electronic_permittivity": 4.69, "refractive_index": 2.17, "principal_refractive_indices": [2.067, 2.163, 2.262], "birefringence": 0.195, "reflectance_below_the_gap": 0.136, "electronic_polarisability_Å3_per_formula_unit": 13.0, "electronic_permittivity_tensor": [[5.04, 0, 0.17], [0, 4.27, 0], [0.17, 0, 4.75]], "born_charges_e": [{"site": "W", "mean": 7.79, "tensor": [[8.18, 1.0, -0.76], [0.61, 7.22, -0.48], [0.23, -0.82, 7.96]]}, {"site": "Te", "mean": 5.12, "tensor": [[5.82, 0.18, 1.41], [0.43, 4.33, 0.57], [0.52, 0.23, 5.2]]}, {"site": "O1", "mean": -2.66, "tensor": [[-1.19, 0.24, 0.25], [0.16, -4.26, -0.77], [0.46, -1.69, -2.53]]}, {"site": "O2", "mean": -2.34, "tensor": [[-4.58, -0.14, -1.34], [-0.53, -1.0, -0.09], [-1.26, 0.1, -1.46]]}, {"site": "O3", "mean": -2.77, "tensor": [[-5.15, -0.2, -2.19], [-1.04, -1.12, -0.54], [-1.96, 0.01, -2.05]]}, {"site": "O4", "mean": -2.55, "tensor": [[-1.44, 0.98, 0.69], [0.39, -3.88, -1.23], [0.4, -1.66, -2.32]]}, {"site": "O5", "mean": -2.58, "tensor": [[-1.65, -0.19, 1.94], [-0.12, -1.29, 0.26], [1.6, 0.22, -4.8]]}]}, "ground_state": {"method": "r²SCAN", "program": "dft", "energy_above_hull_meV_per_atom": 47, "magnetic_order": "none"}, "run_times": {"this_property": ["HSE06 single point (14 atoms, 30 k-points): 26 s on 16 vCPUs (Intel Xeon).", "HSE06 DFPT permittivity and Born charges with their ground state (14 atoms, 30 k-points, further k-points of its own for the field's response): 2.7 min on 16 vCPUs (Intel Xeon).", "Together these used 50 vCPU-minutes."]}}